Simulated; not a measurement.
{"formula": "K2CoWO2(PO4)2", "space_group": "P4_12_12", "property": "electric field gradients and quadrupole couplings", "method": {"name": "r²SCAN+U (U = 2.3 eV on Co and 3 eV on W)", "program": "dft", "known_error": "In our tests on 74 crystals, none a known magnet or with a U, 83 quadrupole couplings lay typically 10% from the measured ones, but small ones can be far off, and in four salts with nearly degenerate d orbitals Fe's Mössbauer splittings were mostly 1.6 to 3 times too large."}, "notes": ["The gradients are for atoms at rest. Vzz is the tensor's principal value of largest size. A coupling is the size of eQVzz/h, for the isotope's tabulated quadrupole moment Q (Stone, IAEA, INDC(NDS)-0833, 2021). A site's number counts its element's sites in the structure's order.", "Spin–orbit coupling is left out, which can move the gradients at and beside W. In our tests it moved some heavy elements' by next to nothing, and Bi's in Bi₂Se₃ by over half.", "We haven't compared a gradient at W with measurement, so the known error doesn't cover it.", "The gradients are those of the magnetic state, whose order, uneven filling of the orbitals or slight distortion can give a site a gradient or an asymmetry that the structure's symmetry forbids. Where it makes a site's atoms differ, the largest is given. An NQR line leaves out the hyperfine field of that order, which would split it.", "The remaining notes are on the crystal's structure and ground state.", "In our tests on oxides, the gap in r²SCAN with a U missed measured ones by 0.5 eV on average, and was about as often too wide as too narrow.", "With spin–orbit coupling a gap in r²SCAN+U is usually too narrow, so it needn't be nearer the real one than the gap without.", "r²SCAN+U can choose the wrong magnetic order, or give one to a crystal that really has none."], "caution": "Some of these results are doubtful; see the notes after them.", "values": {"sites": {"K": {"Vzz_1e21_V_per_m2": -3.21, "asymmetry": 0.6, "isotope": "39K", "quadrupole_coupling_size_MHz": 4.68, "highest_NQR_line_MHz": 2.48}, "Co": {"Vzz_1e21_V_per_m2": 9.48, "asymmetry": 0.2, "Vzz_axis": "at 60° to its shortest bond (to O)", "isotope": "59Co", "quadrupole_coupling_size_MHz": 96.3, "highest_NQR_line_MHz": 20.6}, "W": {"Vzz_1e21_V_per_m2": 23.8, "asymmetry": 0.72}, "P": {"Vzz_1e21_V_per_m2": 3.25, "asymmetry": 0.83}, "O1": {"Vzz_1e21_V_per_m2": 3.29, "asymmetry": 0.43, "isotope": "17O", "quadrupole_coupling_size_MHz": 2.04, "highest_NQR_line_MHz": 0.592}, "O2": {"Vzz_1e21_V_per_m2": 8.4, "asymmetry": 0.34, "isotope": "17O", "quadrupole_coupling_size_MHz": 5.2, "highest_NQR_line_MHz": 1.53}, "O3": {"Vzz_1e21_V_per_m2": 10.5, "asymmetry": 0.21, "isotope": "17O", "quadrupole_coupling_size_MHz": 6.51, "highest_NQR_line_MHz": 1.94}, "O4": {"Vzz_1e21_V_per_m2": 9.7, "asymmetry": 0.19, "isotope": "17O", "quadrupole_coupling_size_MHz": 6.0, "highest_NQR_line_MHz": 1.79}, "O5": {"Vzz_1e21_V_per_m2": 8.56, "asymmetry": 0.24, "isotope": "17O", "quadrupole_coupling_size_MHz": 5.3, "highest_NQR_line_MHz": 1.57}}}, "structure": {"cell": {"a": 9.219, "c": 10.757}, "sites": [["K", "8b", -0.0019, 0.2862, 0.2095], ["Co", "4a", 0.8635, 0.8635, 0], ["W", "4a", 0.3884, 0.3884, 0], ["P", "8b", 0.1708, 0.6763, 0.0038], ["O", "8b", 0.0021, 0.0446, 0.6312], ["O", "8b", 0.0085, 0.682, 0.9838], ["O", "8b", 0.0143, 0.2817, 0.7772], ["O", "8b", 0.2199, 0.7583, 0.1224], ["O", "8b", 0.2386, 0.2452, 0.6437]], "relaxed_in": "r²SCAN+U (U = 2.3 eV on Co and 3 eV on W)", "starting_structure": "a calculated one from the Materials Project"}, "ground_state": {"method": "r²SCAN+U", "program": "dft", "energy_above_hull_meV_per_atom": 0, "magnetic_order": "antiferromagnetic", "kind_of_order_is_decided_in_this_method": false}, "notes_on_the_results": {"notes": ["By Löwdin's projections, Co's d orbitals hold 7.20 electrons, and dxy + dx²−y² − (dxz + dyz)/2 − dz² is +0.36, with z along the axis of Vzz. These counts move charge from anions to cations, so they compare only between sites with like neighbours, and to about 0.03 electron. A positive imbalance makes Vzz more positive, but uneven p orbitals, which aren't counted, often outweigh it.", "Where the asymmetry is near 1, Vzz's sign and axis say little.", "The remaining notes are on the crystal's structure and ground state.", "The magnetic order is undecided, since the lowest states are too close to rank with confidence.", "The electrons with a U may settle in several states, and this is the lowest that a search found in this cell.", "The ground state's band edges weren't searched for again with spin–orbit coupling, so its gap with that may be too wide."]}, "run_times": {"this_property": ["r²SCAN+U single point with electric field gradients (64 atoms, 54 k-points, spin-polarised): 6.5 min on 16 vCPUs (AMD EPYC).", "r²SCAN+U single point (64 atoms, 54 k-points, spin-polarised): 7.1 min on 16 vCPUs (AMD EPYC).", "Together these used 3.6 vCPU-hours."]}}